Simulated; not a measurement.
{"formula": "AlP", "space_group": "F-43m", "property": "a dopant's or impurity's charge states, levels and formation energy", "of": {"defect": "Mn on Al's site"}, "series": ["Guests on Al's site in AlP (F-43m)", "Mn on Al's site in different crystals"], "results": {"r²SCAN": {"method": {"name": "r²SCAN supercell at one k-point, searched from several starting structures in PBEsol, corrected for its size, and set against HSE06's band edges, with the energies of the states that are stable or nearly so from a larger supercell of 128 atoms", "program": "VASP 6.6.1 for the supercells and the alignment of the band edges, and our DFT code for the host's permittivities, gap in HSE06 and competing phases, with our own scripts for the search, the relaxations and the size correction", "known_error": "As it's run here, against 45 measured levels of 3d metals on a site (19 in Si or Ge), this method was 0.21 eV off on average, or 17% of the gap (101% at worst), and mostly too high, where guessing mid-gap is 24% off. Any that it didn't find in the gap (8) count as at its edge. That missed our pass mark, since it often mistook the change from one guest to another. As it's run here, 30 levels of 3d metals were 0.19 eV from measured ones on average, or 22% of their mean depth, and mostly too high. Any that it didn't find in the gap (1) count as at its edge. The tests of the method as it's run here weren't blind: the calculation, and our rules for which values count, were refined after results on those cases had been seen, though nothing was fitted to them. With earlier builds and no larger supercell, a blind test passed our mark on 28 levels of Ti to Cu, nearly all in tetrahedral semiconductors, whose depths were 0.18 eV from measured ones on average (21% of the mean depth), though both in gaps of over 3.5 eV were 0.8 eV too high. Formation energies were checked only for 8 interstitial 3d metals in Si, and were 0.43 eV (16%) from measured ones on average, and mostly too low.", "formation_energies": "They are VASP's, all lowered by 0.01 eV, which is our DFT code's difference from it on single points at a charge of −1, each with its own elements. That is because VASP's PAW files here are lighter."}, "values": {"host_band_gap_in_HSE06_eV": 2.28, "stable_charges": [1, 0, -1], "transition_levels": [{"charges": "+1/0", "above_valence_band_eV": 0.44, "below_conduction_band_eV": 1.84}, {"charges": "0/-1", "above_valence_band_eV": 0.96, "below_conduction_band_eV": 1.32}], "formation_energy_with_fermi_level_at_valence_band_top_eV": {"+1": 0.81, "0": 1.25, "-1": 2.21, "-2": 5.45}, "formation_energy_with_fermi_level_in_mid_gap_eV": 1.07, "growth_for_these_energies": {"favours_the_defect": "most", "chemical_potentials_from_elements_at_0_K_eV": {"Mn": -0.68, "Al": -0.93}, "in_equilibrium_with": ["solid MnP (structure from our own calculations)"]}, "unpaired_electrons": {"+1": 3, "0": 4, "-1": 5}}, "bader_charges": {"method": "Bader's partition of r²SCAN's density in our DFT code, on VASP's structures and spins, in units of e. They are usually much smaller than formal charges.", "by_the_cell's_charge": {"+1": {"guest": 1.0, "atom_that_it_replaces": 2.21, "nearest_neighbours": [{"element": "P", "count": 4, "mean_charge": -1.78, "in_the_perfect_crystal": -2.21}]}, "0": {"guest": 1.02, "atom_that_it_replaces": 2.21, "nearest_neighbours": [{"element": "P", "count": 4, "mean_charge": -1.93, "in_the_perfect_crystal": -2.21}]}, "−1": {"guest": 1.01, "atom_that_it_replaces": 2.21, "nearest_neighbours": [{"element": "P", "count": 4, "mean_charge": -2.07, "in_the_perfect_crystal": -2.21}]}}}, "second_code": {"method": "Our DFT code repeated the stable states in r²SCAN as single points on VASP's structures and spins, with its own PAW files and its own energies of the elements. It then searched each for a lower electronic state, with the spin free and the atoms held. The structures, the band edges, any change in a larger supercell and any hydrogen-like estimate are taken from the first calculation, so those aren't checked.", "levels_above_valence_band": {"(+1/0)": {"VASP_eV": 0.44, "dft_eV": 0.45, "difference_as_percent_of_the_gap": 0.2}, "(0/−1)": {"VASP_eV": 0.96, "dft_eV": 0.95, "difference_as_percent_of_the_gap": -0.2}}, "formation_energy_from_the_elements_in_mid_gap": {"VASP_eV": 1.33, "dft_eV": 1.32, "difference_as_percent": -0.9}, "search_by_charge": {"+1": "It found no state more than 0.05 eV lower.", "0": "It found no state more than 0.05 eV lower.", "−1": "It found no state more than 0.05 eV lower."}}}, "HSE06": {"method": {"name": "HSE06 supercell at one k-point, with the atoms relaxed from where r²SCAN left them after a search in PBEsol, and corrected for its size, with r²SCAN's changes of energy in a larger supercell of 128 atoms", "program": "Our DFT code, after the semilocal runs in VASP 6.6.1, with our own scripts for the search, the relaxations and the size correction", "known_error": "As it's run here, against 45 measured levels of 3d metals on a site (19 in Si or Ge), this method was 0.18 eV off on average, or 16% of the gap (101% at worst), where guessing mid-gap is 24% off. Any that it didn't find in the gap (7) count as at its edge. That missed our pass mark, since it often mistook the change from one guest to another. As it's run here, 30 levels of 3d metals were 0.18 eV from measured ones on average, or 21% of their mean depth. Any that it didn't find in the gap (5) count as at its edge. The tests of the method as it's run here weren't blind: the calculation, and our rules for which values count, were refined after results on those cases had been seen, though nothing was fitted to them."}, "values": {"host_band_gap_eV": 2.28, "stable_charges": [1, 0, -1], "transition_levels": [{"charges": "+1/0", "above_valence_band_eV": 0.16, "below_conduction_band_eV": 2.12}, {"charges": "0/-1", "above_valence_band_eV": 0.67, "below_conduction_band_eV": 1.61}], "capture_of_a_carrier": {"charge_before": 0, "captures": "electron", "zero_phonon_line_eV": 1.61, "relaxation_energy_eV": 0.2, "mean_phonon_energy_meV": 45, "huang_rhys_factor": 4.4, "classical_barrier_to_nonradiative_capture_eV": 2.47, "emission_peak_if_radiative_eV": 1.41, "emission_width_at_300_K_eV": 0.27}}}, "DD-RSH-CAM": {"method": {"name": "DD-RSH-CAM supercell at one k-point, with the atoms relaxed from where r²SCAN left them after a search in PBEsol, and corrected for its size, with r²SCAN's changes of energy in a larger supercell of 128 atoms", "program": "Our DFT code, after the semilocal runs in VASP 6.6.1, with our own scripts for the search, the relaxations and the size correction", "known_error": "As it's run here, against 42 measured levels of 3d metals on a site (19 in Si or Ge), this method was 0.23 eV off on average, or 19% of the gap (89% at worst), where guessing mid-gap is 24% off. Any that it didn't find in the gap (7) count as at its edge. That missed our pass mark, since it often mistook the change from one guest to another. It gave no value for 3 more. As it's run here, 27 levels of 3d metals were 0.44 eV from measured ones on average, or 51% of their mean depth. We count that as a miss. Any that it didn't find in the gap (7) count as at its edge. It gave no value for 3 more, which may be the harder ones. The tests of the method as it's run here weren't blind: the calculation, and our rules for which values count, were refined after results on those cases had been seen, though nothing was fitted to them."}, "values": {"host_band_gap_eV": 2.49, "stable_charges": [1, 0, -1], "transition_levels": [{"charges": "+1/0", "above_valence_band_eV": 0.23, "below_conduction_band_eV": 2.26}, {"charges": "0/-1", "above_valence_band_eV": 0.68, "below_conduction_band_eV": 1.81}], "capture_of_a_carrier": {"charge_before": 0, "captures": "electron", "zero_phonon_line_eV": 1.81, "relaxation_energy_eV": 0.18, "mean_phonon_energy_meV": 45, "huang_rhys_factor": 4.0, "classical_barrier_to_nonradiative_capture_eV": 3.67, "emission_peak_if_radiative_eV": 1.63, "emission_width_at_300_K_eV": 0.25}}}}, "formation_energy_from_the_elements_in_mid_gap": {"about": "The guest comes from its element at 0 K, and any atom that it replaces returns to its own, so no compound limits their chemical potentials. The Fermi level is in the middle of HSE06's gap, and each method has its own lowest charge there. The elements have r²SCAN's structures and magnetic orders in each method, but for weak moments and moves worth under 0.05 eV, and any change that r²SCAN found in a larger supercell is added in each. Unless it's noted otherwise, the r²SCAN and rev-vdW-DF2 values are VASP's, shifted by our DFT code's difference from it on single points in r²SCAN. The HSE06 value comes from the same code and supercells as its levels, with no dispersion forces. The rev-vdW-DF2 value comes from single points in VASP on r²SCAN's structures and spins, at each charge within 0.5 eV of the lowest in r²SCAN. HSE06's and rev-vdW-DF2's formation energies haven't been checked against measurements. HSE06's value rests on elemental Mn, and a hybrid is poorly suited to a magnetic metal.", "r²SCAN": {"program": "VASP, shifted towards our DFT code", "charge": -1, "energy_eV": 1.32}, "HSE06": {"program": "our DFT code", "charge": -1, "energy_eV": 0.78, "by_charge_with_fermi_level_at_valence_band_top_eV": {"+1": 1.08, "0": 1.25, "−1": 1.92}}, "rev-vdW-DF2": {"program": "VASP, shifted towards our DFT code", "charge": -1, "energy_eV": 1.94}, "agreement": {"on_the_sign": "they agree", "spread_eV": 1.16, "spread_as_percent_of_the_mean_size": 86}}, "explaining_quantities": {"about": "These are for the first supercell, and the charges that came out stable, except those whose energy is only an estimate. Each functional relaxes from the last one's structure, and stops once it's predicted to gain under 8 meV more (16 in r²SCAN, after its first step), so distances may be a few hundredths of an Å off its own minimum, or still the last one's. One k-point can split bonds that should be equal, by as much as 6% for a soft centre in a narrow gap, and so a splitting of that size doesn't show a real distortion. A guest's move off its site may be false too. Orbitals are Kohn–Sham ones at the supercell's one k-point, which misses the band edges, and count from that functional's own valence-band top with no correction for the cell's charge, so they aren't transition levels. The nearest atoms needn't all be bonded.", "host_band_edges_on_r²SCAN's_structure_with_the_mean_potentials_aligned": {"r²SCAN": {"valence_band_top_eV": 0.0, "conduction_band_bottom_eV": 1.93}, "HSE06": {"valence_band_top_eV": -0.3, "conduction_band_bottom_eV": 1.98}}, "host_static_permittivity_in_r²SCAN_principal_values": [9.5, 9.5, 9.5], "r²SCAN": {"moments_and_shares": "within VASP's atomic spheres", "nearest_atoms_of_the_replaced_atom_Å": {"P": [2.37, 2.37, 2.37, 2.37]}, "by_charge": {"+1": {"nearest_atoms_Å": {"P": [2.34, 2.35, 2.36, 2.36]}, "guest_off_its_site_Å": 0.03, "largest_move_of_a_host_atom_Å": 0.09, "the_cell's_moment_μB": 3, "moment_on_the_guest_μB": 3.51, "highest_filled_orbital": {"eV": -0.11, "percent_on_the_guest": 36}, "lowest_empty_orbital": {"eV": 0.38, "percent_on_the_guest": 41}}, "0": {"nearest_atoms_Å": {"P": [2.38, 2.38, 2.39, 2.4]}, "guest_off_its_site_Å": 0.02, "largest_move_of_a_host_atom_Å": 0.06, "the_cell's_moment_μB": 4, "moment_on_the_guest_μB": 3.88, "highest_filled_orbital": {"eV": 0.28, "percent_on_the_guest": 37}, "lowest_empty_orbital": {"eV": 0.64, "percent_on_the_guest": 37}}, "-1": {"nearest_atoms_Å": {"P": [2.41, 2.41, 2.42, 2.42]}, "guest_off_its_site_Å": 0.03, "largest_move_of_a_host_atom_Å": 0.06, "the_cell's_moment_μB": 5, "moment_on_the_guest_μB": 4.18, "highest_filled_orbital": {"eV": 0.66, "percent_on_the_guest": 40}, "lowest_empty_orbital": {"eV": 2.49, "percent_on_the_guest": 36}}}}, "HSE06": {"moments_and_shares": "Hirshfeld's and Voronoi's, in our DFT code", "nearest_atoms_of_the_replaced_atom_Å": {"P": [2.37, 2.37, 2.37, 2.37]}, "by_charge": {"+1": {"nearest_atoms_Å": {"P": [2.4, 2.4, 2.44, 2.44]}, "guest_off_its_site_Å": 0.03, "largest_move_of_a_host_atom_Å": 0.08, "the_cell's_moment_μB": 3, "moment_on_the_guest_μB": 4.01, "highest_filled_orbital": {"eV": -0.18, "percent_on_the_guest": 1}, "lowest_empty_orbital": {"eV": 0.55, "percent_on_the_guest": 18}}, "0": {"nearest_atoms_Å": {"P": [2.41, 2.41, 2.42, 2.42]}, "guest_off_its_site_Å": 0.01, "largest_move_of_a_host_atom_Å": 0.09, "the_cell's_moment_μB": 4, "moment_on_the_guest_μB": 4.2, "highest_filled_orbital": {"eV": 0.07, "percent_on_the_guest": 16}, "lowest_empty_orbital": {"eV": 0.88, "percent_on_the_guest": 18}}, "-1": {"nearest_atoms_Å": {"P": [2.43, 2.43, 2.43, 2.44]}, "guest_off_its_site_Å": 0.02, "largest_move_of_a_host_atom_Å": 0.07, "the_cell's_moment_μB": 5, "moment_on_the_guest_μB": 4.44, "highest_filled_orbital": {"eV": 0.41, "percent_on_the_guest": 16}, "lowest_empty_orbital": {"eV": 2.9, "percent_on_the_guest": 5}}}}, "DD-RSH-CAM": {"moments_and_shares": "Hirshfeld's and Voronoi's, in our DFT code", "nearest_atoms_of_the_replaced_atom_Å": {"P": [2.37, 2.37, 2.37, 2.37]}, "by_charge": {"+1": {"nearest_atoms_Å": {"P": [2.45, 2.47, 2.51, 2.52]}, "guest_off_its_site_Å": 0.02, "largest_move_of_a_host_atom_Å": 0.14, "the_cell's_moment_μB": 3, "moment_on_the_guest_μB": 4.41, "highest_filled_orbital": {"eV": -0.18, "percent_on_the_guest": 1}, "lowest_empty_orbital": {"eV": 0.68, "percent_on_the_guest": 12}}, "0": {"nearest_atoms_Å": {"P": [2.45, 2.45, 2.49, 2.49]}, "guest_off_its_site_Å": 0.0, "largest_move_of_a_host_atom_Å": 0.13, "the_cell's_moment_μB": 4, "moment_on_the_guest_μB": 4.52, "highest_filled_orbital": {"eV": 0.04, "percent_on_the_guest": 12}, "lowest_empty_orbital": {"eV": 1.0, "percent_on_the_guest": 12}}, "-1": {"nearest_atoms_Å": {"P": [2.47, 2.47, 2.47, 2.47]}, "guest_off_its_site_Å": 0.02, "largest_move_of_a_host_atom_Å": 0.11, "the_cell's_moment_μB": 5, "moment_on_the_guest_μB": 4.64, "highest_filled_orbital": {"eV": 0.31, "percent_on_the_guest": 10}, "lowest_empty_orbital": {"eV": 3.13, "percent_on_the_guest": 2}}}}}, "structure": {"host": {"relaxed_in": "r²SCAN", "relaxed_by": "our DFT code", "cell": {"a": 5.478}, "sites": [["Al", "4a", 0, 0, 0], ["P", "4c", 0.25, 0.25, 0.25]], "starting_structure": "a measured one from the Crystallography Open Database"}, "defect_in_r²SCAN": {"supercell_vectors_Å": [[-8.218, 0.0, 8.218], [0.0, 8.218, 8.218], [-8.218, 8.218, 0.0]], "the_16_nearest_atoms_from_the_guest_by_charge_Å": {"+1": [["P", 1.39, 1.27, 1.39], ["P", -1.39, 1.28, -1.39], ["P", -1.35, -1.37, 1.36], ["P", 1.36, -1.37, -1.36], ["Al", 2.75, 2.7, -0.02], ["Al", -2.75, 2.7, 0.0], ["Al", -0.01, 2.7, 2.75], ["Al", 0.0, 2.7, -2.75], ["Al", -2.75, 0.03, 2.75], ["Al", -2.75, -2.75, -0.04], ["Al", 2.75, 0.03, -2.76], ["Al", -0.03, -2.75, -2.76], ["Al", 2.76, -2.76, 0.04], ["Al", 0.03, -2.76, 2.76], ["Al", -2.77, -0.05, -2.78], ["Al", 2.78, -0.06, 2.78]], "0": [["P", 1.35, -1.41, -1.37], ["P", -1.36, -1.41, 1.36], ["P", 1.37, 1.4, 1.38], ["P", -1.38, 1.39, -1.38], ["Al", 2.71, 0.04, -2.73], ["Al", -2.72, 0.04, 2.72], ["Al", 2.73, 0.04, 2.74], ["Al", -2.74, 0.03, -2.74], ["Al", 2.74, -2.74, 0.02], ["Al", -2.75, -2.74, -0.03], ["Al", 2.72, 2.77, 0.01], ["Al", 0.02, -2.75, 2.75], ["Al", -2.73, 2.77, -0.02], ["Al", 0.01, 2.78, 2.73], ["Al", -0.03, -2.74, -2.76], ["Al", -0.02, 2.77, -2.73]], "-1": [["P", 1.4, -1.38, -1.41], ["P", -1.41, -1.37, 1.4], ["P", 1.39, 1.42, 1.39], ["P", -1.39, 1.41, -1.39], ["Al", 2.74, -2.71, -0.02], ["Al", -0.03, -2.71, 2.73], ["Al", 0.02, -2.71, -2.74], ["Al", -2.74, -2.71, 0.02], ["Al", 2.73, 0.05, 2.73], ["Al", -2.73, 0.04, -2.73], ["Al", 2.73, 0.01, -2.74], ["Al", -2.74, 0.01, 2.73], ["Al", 0.02, 2.75, 2.73], ["Al", -0.02, 2.75, -2.73], ["Al", 2.73, 2.75, 0.01], ["Al", -2.73, 2.75, -0.02]]}}}, "notes": {"on all the methods": ["Charges from +4 to −2 were calculated, in a supercell of 54 atoms whose images lie 11.6 Å apart. There, at one mean-value k-point, away from Γ, VASP relaxed 51 defect structures with PBEsol, and then, with r²SCAN, the best at each charge that the defect held. A relaxation stops, often at its first step in the second functional, once it is predicted to gain under 4 meV more in the first or 8 meV in the second (16 after its first step), and that gain is counted. One that runs out of steps may have up to 50 meV left. The size correction (after Kumagai and Oba) uses a static permittivity of 9.5. Of the structures in PBEsol, 16 began from random distortions, at charges of +2, +1, 0 and −1. Where PBEsol left other forms near the best there, the lowest few were relaxed in r²SCAN too. That stage found no clearly lower state that is counted.", "Only the nearest neighbours are listed, so longer bonds may be left out.", "Every value leaves out spin–orbit coupling, which in r²SCAN narrows the host's gap by 0.02 eV (1%).", "The host was relaxed with its symmetry kept. On a coarser k-mesh that both codes took, VASP's gap with the supercell's PAW files differs from our DFT code's in HSE06 by +0.004 eV (+0.2%), and in DD-RSH-CAM by +0.014 eV (+0.6%).", "DD-RSH-CAM's share of exact exchange comes from the electronic permittivity in r²SCAN, and wasn't made self-consistent. Fitted to the screening in the random-phase approximation on r²SCAN's bands, its inverse range is 1.23 Å⁻¹.", "The search can still miss a lower structure. In 91 settled defects of a random sample, twelve further random starting structures at each charge that they held lowered the least energy at some Fermi level by over 0.1 eV in 11, in r²SCAN's first supercell. The median of those falls was 0.4 eV (17% of the gap), and the largest 1.9 eV. Counting unstable charges too, 27 of 424 states fell by over 0.1 eV. This record's values include no such further random structures.", "To scale any error here, 0.1 eV is 4.4% of this crystal's gap in HSE06. The tests and other runs of ours that the methods' notes cite mostly used earlier builds of the programs."], "on r²SCAN": ["Aligned by the mean electrostatic potential, HSE06's valence-band top lies 0.30 eV below r²SCAN's, and its conduction-band bottom 0.05 eV above r²SCAN's, whose gap is 1.93 eV with the supercell's settings. Unless it is said below, a deep level stays put while those edges move, so its depth changes by that edge's shift.", "With r²SCAN, VASP also relaxed the states that are stable or nearly so in a larger supercell, of 128 atoms whose images lie 15.5 Å apart, and corrected them likewise. That changed their energies by −0.08 eV at +2, +0.08 eV at +1, +0.10 eV at 0 and −0.02 eV at −1. The results include those changes, while the structures and the relaxation that follows a capture are the first cell's. Any other charge takes the change of the nearest one that was repeated. Counting from the valence-band top, the first cell alone gave (+1/0) at 0.42 eV; (0/−1) at 1.08 eV. A still larger cell might move (0/−1) by up to as much again, either way.", "At a charge of +1, with three unpaired electrons and 85% of the atoms' spin on one Mn, it has 4 P at 2.35 Å, where Al had 4 P at 2.37 Å. At a charge of 0, with four unpaired electrons and 91% of the atoms' spin on one Mn, it has 4 P at 2.39 Å, where Al had 4 P at 2.37 Å. At a charge of −1, with five unpaired electrons and 97% of the atoms' spin on one Mn, it has 4 P at 2.42 Å, where Al had 4 P at 2.37 Å.", "Of that relaxation, 0.05 eV is the correction for the cell's size, mostly for the ions' polarisation beyond it. The motion and its forces are only those within the cell. By the forces that set off that motion, the phonons' mean energy is 46 meV, and so the Huang–Rhys factor is 4.6. That makes the band 0.23 eV wide at half its height in the cold, and 0.28 eV at 300 K. The two states' parabolas cross 1.4 eV up, which is the classical barrier to capture without light. Any error in HSE06's gap passes into these energies. Stiff modes rule the phonons' mean energy, so the Huang–Rhys factor is a lower bound. This isn't the light of a transition within Mn's own d or f shells, which wasn't calculated. In our tests of an earlier version of this method in GaN, emission peaks were 0.15 to 0.9 eV too low, or 4 to 26% of its gap.", "Where Mn has a partly filled d or f shell, its levels are less sure, since r²SCAN misplaces such a shell.", "These numbers aren't settled, and are only for information. With the Fermi level at the valence-band top, the formation energy came out at 0.89 eV at a charge of +2.", "No formation energy is given at a charge of +4, where the spin that lay lowest in PBEsol had some of its charge in a band, so that the one that was kept may be an excited state.", "With the Fermi level less than 0.07 eV below the conduction-band bottom its energy is below zero, so it would form until it had pushed the Fermi level back.", "At a charge of −2, where it isn't stable, the last carriers may be the band's own, which only so small a cell holds near the defect.", "The chemical potentials rest on energies at 0 K in r²SCAN, by our DFT code, of the elements, the host and any competing phases, each relaxed within its symmetry and searched for lower magnetic states in small cells. Those phases were picked from lists of known and predicted crystals by earlier calculations and learned potentials' estimates, so one may have been missed. Unmeasured cells that seem to be only the host with a little of the guest weren't counted.", "The formation energy depends only on the difference between the two chemical potentials, and other pairs may give the same."], "on HSE06": ["Our DFT code then relaxed the perfect cell and seven of the defect's structures in HSE06, on the same lattice. The perfect cell's atoms hardly moved. The valence-band top is the perfect cell's highest level, moved by HSE06's step from its k-point to the true top, and the gap of 2.3 eV is HSE06's by our DFT code.", "At each structure's end our DFT code searched for a lower electronic state, with the net spin free. The atoms were held in that search, so it can miss a state that is lower only once they have moved. For the states that count it found none more than 0.03 eV lower.", "With r²SCAN, VASP also relaxed the states that are stable or nearly so in a larger supercell, of 128 atoms whose images lie 15.5 Å apart, and corrected them likewise. That changed their energies by −0.08 eV at +2, +0.08 eV at +1, +0.10 eV at 0 and −0.02 eV at −1. HSE06 wasn't run in that cell, and its energies at those charges are given the same changes. A still larger cell might move a level by up to as much again, either way. Any other charge takes the change of the nearest one that was repeated.", "As the Fermi level rises through the gap, the defect's charge goes from +1 to 0, then −1. (+1/0) lies 0.16 eV above the valence-band top and 2.12 eV below the conduction-band bottom. (0/−1) lies 0.67 eV above the valence-band top and 1.61 eV below the conduction-band bottom.", "Counting from the valence-band top, the study from r²SCAN's energies, in the same gap, has (+1/0) at 0.44 eV; (0/−1) at 0.96 eV.", "At a charge of +1, with three unpaired electrons and 79% of the atoms' spin on one Mn, it has 4 P at 2.40 to 2.44 Å, where Al had 4 P at 2.37 Å. At a charge of 0, with four unpaired electrons and 87% of the atoms' spin on one Mn, it has 4 P at 2.42 Å, where Al had 4 P at 2.37 Å. At a charge of −1, with five unpaired electrons and 89% of the atoms' spin on one Mn, it has 4 P at 2.43 Å, where Al had 4 P at 2.37 Å.", "In HSE06 some of the charge is in a band at a charge of +4 and −2, so those are left out.", "The defect's own relaxation in HSE06 gained 0.08 eV at +2, 0.07 eV at +1, 0.03 eV at 0 and 0.01 eV at −1.", "At a charge of 0 the defect can capture an electron from the conduction-band bottom, which frees 1.61 eV. The atoms then move, by 1.1 amu^½ Å in mass-weighted distance, and give 0.20 eV to phonons, so the emission peaks at 1.41 eV. Of that relaxation, 0.05 eV is the correction for the cell's size, mostly for the ions' polarisation beyond it. The motion and its forces are only those within the cell. By the forces that set off that motion, the phonons' mean energy is 45 meV, and so the Huang–Rhys factor is 4.4. That makes the band 0.22 eV wide at half its height in the cold, and 0.27 eV at 300 K. The two states' parabolas cross 2.5 eV up, which is the classical barrier to capture without light. Any error in HSE06's gap passes into these energies. Stiff modes rule the phonons' mean energy, so the Huang–Rhys factor is a lower bound. This isn't the light of a transition within Mn's own d or f shells, which wasn't calculated. This hybrid's light, as it's calculated here, wasn't checked against measurement.", "Where Mn has a partly filled d or f shell, its levels are less sure, since its starting structures and spins come from semilocal functionals, and a hybrid too can misplace such a shell."], "on DD-RSH-CAM": ["Our DFT code then relaxed the perfect cell and seven of the defect's structures in DD-RSH-CAM, on the same lattice. The perfect cell's atoms hardly moved. The valence-band top is the perfect cell's highest level, moved by DD-RSH-CAM's step from its k-point to the true top, and the gap of 2.5 eV is DD-RSH-CAM's by our DFT code. DD-RSH-CAM's share of exact exchange falls from 100% at short range to 14% at long range, which is the inverse of the crystal's electronic permittivity, and is half way between at 0.4 Å.", "At each structure's end our DFT code searched for a lower electronic state, with the net spin free. The atoms were held in that search, so it can miss a state that is lower only once they have moved. For the states that count it found none more than 0.03 eV lower.", "With r²SCAN, VASP also relaxed the states that are stable or nearly so in a larger supercell, of 128 atoms whose images lie 15.5 Å apart, and corrected them likewise. That changed their energies by −0.08 eV at +2, +0.08 eV at +1, +0.10 eV at 0 and −0.02 eV at −1. DD-RSH-CAM wasn't run in that cell, and its energies at those charges are given the same changes. A still larger cell might move a level by up to as much again, either way. Any other charge takes the change of the nearest one that was repeated.", "As the Fermi level rises through the gap, the defect's charge goes from +1 to 0, then −1. (+1/0) lies 0.23 eV above the valence-band top and 2.26 eV below the conduction-band bottom. (0/−1) lies 0.68 eV above the valence-band top and 1.81 eV below the conduction-band bottom.", "Counting from the valence-band top, the study from r²SCAN's energies, in HSE06's gap of 2.3 eV, has (+1/0) at 0.44 eV; (0/−1) at 0.96 eV.", "At a charge of +1, with three unpaired electrons and 76% of the atoms' spin on one Mn, it has 4 P at 2.45 to 2.52 Å, where Al had 4 P at 2.37 Å. At a charge of 0, with four unpaired electrons and 87% of the atoms' spin on one Mn, it has 4 P at 2.45 to 2.49 Å, where Al had 4 P at 2.37 Å. At a charge of −1, with five unpaired electrons and 93% of the atoms' spin on one Mn, it has 4 P at 2.47 Å, where Al had 4 P at 2.37 Å.", "In DD-RSH-CAM some of the charge is in a band at a charge of +4 and −2, so those are left out.", "The defect's own relaxation in DD-RSH-CAM gained 0.45 eV at +2, 0.32 eV at +1, 0.13 eV at 0 and 0.04 eV at −1.", "At a charge of 0 the defect can capture an electron from the conduction-band bottom, which frees 1.81 eV. The atoms then move, by 0.9 amu^½ Å in mass-weighted distance, and give 0.18 eV to phonons, so the emission peaks at 1.63 eV. Of that relaxation, 0.05 eV is the correction for the cell's size, mostly for the ions' polarisation beyond it. The motion and its forces are only those within the cell. By the forces that set off that motion, the phonons' mean energy is 45 meV, and so the Huang–Rhys factor is 4.0. That makes the band 0.21 eV wide at half its height in the cold, and 0.25 eV at 300 K. The two states' parabolas cross 3.7 eV up, which is the classical barrier to capture without light. Any error in DD-RSH-CAM's gap passes into these energies. Stiff modes rule the phonons' mean energy, so the Huang–Rhys factor is a lower bound. This isn't the light of a transition within Mn's own d or f shells, which wasn't calculated. This hybrid's light, as it's calculated here, wasn't checked against measurement.", "Where Mn has a partly filled d or f shell, its levels are less sure, since its starting structures and spins come from semilocal functionals, and a hybrid too can misplace such a shell."]}, "run_times": ["HSE06 single point, with a search for lower states, in our DFT code, 2 runs (54 atoms): 120 to 133 s each on 8 vCPUs (Intel Xeon).", "HSE06 relaxation, with a search for lower states, in our DFT code, 8 runs (54 atoms): 40 to 614 s each on 8 vCPUs (AMD EPYC, Intel Xeon).", "HSE06 band edges of the host in our DFT code (2 atoms): 8 s on 16 vCPUs (AMD EPYC).", "DD-RSH-CAM single point, with a search for lower states, in our DFT code, 2 runs (54 atoms): 97 to 155 s each on 8 vCPUs (AMD EPYC).", "DD-RSH-CAM relaxation, with a search for lower states, in our DFT code, 8 runs (54 atoms): 124 to 1,453 s each on 8 vCPUs (AMD EPYC, Intel Xeon).", "DD-RSH-CAM band edges of the host in our DFT code (2 atoms): 9 s on 16 vCPUs (AMD EPYC).", "HSE06 single point of a reference in our DFT code, 2 runs (1 to 29 atoms): 7 to 716 s each on 8 vCPUs (AMD EPYC).", "r²SCAN single point, with a search for lower states, in our DFT code, 4 runs (54 atoms): 49 to 132 s each on 8 vCPUs (Intel Xeon).", "r²SCAN single point of a reference in our DFT code, 2 runs (1 to 29 atoms): 4 to 75 s each on 8 vCPUs (AMD EPYC)."]}